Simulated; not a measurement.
{"formula": "GeO2", "space_group": "P4_2/mnm", "property": "relaxed structure and ground state", "method": {"name": "r²SCAN+D4", "program": "dft", "in_general": "The crystal is relaxed with density functional theory in a plane-wave PAW code, using r²SCAN+D4, with spin. That is r²SCAN, a meta-GGA functional, with the D4 correction for dispersion forces. DFT starts from a learned potential's guess (PET-MAD or PET-OMat) where that lies near the starting structure, and from the starting structure too where the guess goes far. A few collinear magnetic orders are tried wherever a moment survives, and the relaxation keeps the starting symmetry unless such an order lowers it. All this is at 0 K, for perfectly ordered crystals, without zero-point energy, spin–orbit coupling or a Hubbard U. D4 adds an attraction between pairs of atoms, whose strength goes by their elements, their numbers of neighbours and their estimated charges, and a term for triples. For many elements the pairs' strength can change abruptly with the number of neighbours, which put steps of up to 40 meV per atom in the energies of their measured crystals as we scaled the cells. Such steps turned up with Be, Na, Mg, K, Ca, Cr, Mn, Fe, Co, Ni, Rb, Sr, Tc, Ru, Pd, In, Sn, Cs, Ba, Eu, Re, Os, Tl and Pb, though seldom with some of them. Smaller ones, of up to about 7 meV per atom, also turned up with some of the other elements, most often Mo and W."}, "values": {"volume_Å3_per_atom": 9.24, "density_g_per_cm3": 6.26, "formation_energy_eV_per_atom": -1.882, "band_gap_eV": 2.6, "least_direct_gap_eV": 2.6, "magnetic_order": "none"}, "structure": {"cell": {"a": 4.398, "c": 2.867}, "sites": [["Ge", "2a", 0, 0, 0], ["O", "4f", 0.3058, 0.3058, 0]], "relaxed_in": "r²SCAN+D4", "starting_structure": "a measured one from the Crystallography Open Database", "before_relaxation": {"space_group": "P4_2/mnm", "cell": {"a": 4.397, "c": 2.863}, "sites": [["Ge", "2a", 0, 0, 0], ["O", "4f", 0.3063, 0.3063, 0]]}}, "measured": ["Measured at an unlisted temperature: a = 4.397 Å and c = 2.863 Å (Haines et al., Physics and Chemistry of Minerals, 2000; COD 9006849). The relaxed volume is 0.2% larger. In the measured cell, the relaxed fractional coordinates put every atom within 0.01 Å of its measured place."], "notes_on_the_results": {"notes": ["Relaxed GeO₂: space group P4_2/mnm, 6 atoms in the primitive cell, 9.24 Å³ per atom, 6.26 g/cm³", "Neighbours: Ge has 6 O (4 at 1.87 and 2 at 1.90 Å) [GeO₆ octahedron, angles 80 to 100°]. O has 3 Ge (2 at 1.87 and 1 at 1.90 Å). The shortest Ge–Ge distance is 2.87 Å.", "Formation energy: −1.882 eV per atom, from Ge (space group Fd-3m) and O₂ molecules.", "Magnetism: no moments survive from a start with parallel spins.", "Band gap (r²SCAN+D4): 2.60 eV, direct, at Γ."]}, "run_times": {"this_calculation": ["r²SCAN+D4 single point, 2 runs (6 atoms): 4 s (648 k-points) and 8 s (160 k-points, spin-polarised) on 4 vCPUs (Intel Xeon).", "r²SCAN+D4 relaxation (6 atoms, 160 k-points, 6 steps): 10 s on 4 vCPUs (Intel Xeon).", "r²SCAN+D4 single point with band energies, 2 runs (6 atoms, 160 k-points): 1 s (bands at 3 k-points) and 2 s (bands at 118 k-points) on 4 vCPUs (AMD EPYC).", "Together these used 1.7 vCPU-minutes."]}}